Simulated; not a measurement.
{"formula": "C4H6O6Zn", "space_group": "P2_1/c", "property": "one free layer's structure and bands, and the energy to peel it off the crystal", "method": {"name": "r²SCAN+rVV10, with HSE06 for the gap that is marked so", "program": "dft", "known_error": "In our tests its exfoliation energies lay within the wide scatter of measurements for three crystals and 35% under the one measurement for a fourth, the gaps of 11 monolayers were on average a fifth narrower than tunnelling spectra give on a substrate (which itself narrows them), and the ionisation energies of three dichalcogenides were within 0.15 eV of the usual values on a substrate, so that with the narrow gaps their affinities came out 0.4 to 0.6 eV too large, while wide-gap BN's ionisation energy was 1.5 eV too small. Those tests were all without HSE06."}, "notes": ["The layers touch through hydrogen atoms and may be held by hydrogen bonds, which hold none of the crystals in our tests.", "Here k is in the reciprocal vectors of the layer's cell.", "The layer's values leave out spin–orbit coupling.", "The shortest contact between the crystal's layers is H–O.", "The layer was relaxed with about 14 Å of vacuum between its images, keeping its symmetry, and wasn't tested for distortions or unstable vibrations. Its cell is converged to about 0.3% by its stress, with any steps made between relaxations in fixed cells.", "The space group and the ground state are the bulk crystal's, as are the sizes of the errors in the later notes, though their warnings about the method hold for the layer too.", "The remaining notes are on the crystal's structure and ground state.", "The gap in r²SCAN+rVV10 is typically 20 to 30% too narrow, by our tests."], "caution": "Some of these results are doubtful; see the notes after them.", "values": {"exfoliation_energy_meV_per_Å2": 39.6, "exfoliation_energy_meV_per_atom": 68, "exfoliation_energy_without_relaxing_the_layer_meV_per_Å2": 54.3, "layer_band_gap_eV": 3.35, "layer_gap_is_direct": true, "layer_valence_top_at": "k = (0, 0.5)", "layer_conduction_bottom_at": "k = (0, 0.5)", "layer_band_gap_hse06_eV": 4.25, "layer_ionisation_energy_eV": 6.38, "layer_electron_affinity_eV": 3.03, "layer_magnetic_order": "none", "layer_thickness_between_outermost_nuclei_Å": 4.25, "layer_strain_when_freed_percent": {"least": -1.2, "greatest": 3.3}, "layer_spacing_in_the_crystal_Å": 5.08, "shortest_contact_between_layers_Å": 1.61}, "structure": {"free_layer": {"layer_group_in_its_standard_setting": "p-1", "cell": {"a": 3.332, "b": 8.933, "gamma": 93.46}, "columns": ["element", "x", "y", "height_Å"], "atoms": [["Zn", 0.0, 0.0, 0.0], ["H", 0.5215, 0.0502, -2.124], ["H", 0.5669, 0.8647, -1.687], ["H", 0.8312, 0.455, -1.381], ["H", 0.1688, 0.545, 1.381], ["H", 0.4331, 0.1353, 1.687], ["H", 0.4785, 0.9498, 2.124], ["C", 0.8474, 0.6883, -0.709], ["C", 0.9188, 0.5275, -0.55], ["C", 0.0812, 0.4725, 0.55], ["C", 0.1526, 0.3117, 0.709], ["O", 0.6691, 0.7248, -1.768], ["O", 0.4999, 0.9808, -1.389], ["O", 0.0366, 0.2215, -0.211], ["O", 0.9634, 0.7785, 0.211], ["O", 0.5001, 0.0192, 1.389], ["O", 0.3309, 0.2752, 1.768]], "relaxed_in": "r²SCAN+rVV10"}, "bulk_crystal": {"cell": {"a": 3.319, "b": 10.155, "c": 8.812, "beta": 95.94}, "sites": [["Zn", "2a", 0, 0, 0], ["H", "4e", 0.1684, 0.1308, 0.5645], ["H", "4e", 0.4478, 0.2084, 0.9231], ["H", "4e", 0.5248, 0.6773, 0.3923], ["C", "4e", 0.0854, 0.0558, 0.4794], ["C", "4e", 0.1627, 0.0804, 0.3191], ["O", "4e", 0.0524, 0.5084, 0.7234], ["O", "4e", 0.335, 0.1869, 0.288], ["O", "4e", 0.502, 0.1396, 0.0051]], "relaxed_in": "r²SCAN+rVV10", "starting_structure": "a measured one from the Crystallography Open Database"}}, "ground_state": {"method": "r²SCAN+rVV10", "program": "dft", "energy_above_hull_meV_per_atom": 121, "magnetic_order": "none"}, "notes_on_the_results": {"notes": ["Where the edges lie is less sure than the gap, since other valleys may come close.", "In HSE06, by the DFT code, at the same positions and without spin–orbit coupling, the layer's gap is 4.25 eV, direct or nearly so. The crystal's gap in HSE06 is 4.13 eV."]}, "run_times": {"this_property": ["r²SCAN+rVV10 single point, 7 runs (34 atoms, 63 k-points): 7 to 12 s each on 16 vCPUs (AMD EPYC), summing to 76 s.", "r²SCAN+rVV10 single point, 2 runs (17 atoms, 21 k-points, cell with vacuum): 11 to 15 s each on 4 vCPUs (AMD EPYC).", "r²SCAN+rVV10 relaxation in a fixed cell, 7 runs: from 9 s (17 atoms, 21 k-points, cell with vacuum, 10 steps) to 30 s (34 atoms, 63 k-points, 9 steps) on 16 vCPUs (AMD EPYC), summing to 97 s.", "r²SCAN+rVV10 single point with band energies, 2 runs (17 atoms, 21 k-points, cell with vacuum): 8 s (bands at 16 k-points) and 13 s (bands at 73 k-points) on 16 vCPUs (AMD EPYC).", "HSE06 single point with band energies, 2 runs: 20 s (17 atoms, 12 k-points, bands at 3 k-points, cell with vacuum) and 23 s (34 atoms, 20 k-points, bands at 5 k-points) on 16 vCPUs (AMD EPYC).", "Together these used 65 vCPU-minutes."]}}